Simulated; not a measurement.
{"formula": "YRhIrGe2", "space_group": "P4/nmm", "property": "Mössbauer parameters", "of": {"nucleus": "193Ir"}, "method": {"name": "r²SCAN", "program": "dft", "known_error": "These runs use's own PAW data, which differ from the ground state's."}, "notes": ["Spin–orbit coupling is left out, which can move the gradients at and beside Ir. In our tests it moved some heavy elements' by next to nothing, and Bi's in Bi₂Se₃ by over half."], "structure": {"origin_choice": 2, "cell": {"a": 4.186, "c": 10.022}, "sites": [["Y", "2c", 0.25, 0.25, 0.2529], ["Rh", "2c", 0.25, 0.25, 0.6273], ["Ir", "2a", 0.75, 0.25, 0], ["Ge", "2b", 0.75, 0.25, 0.5], ["Ge", "2c", 0.25, 0.25, 0.8664]], "relaxed_in": "r²SCAN", "starting_structure": "a calculated one from the Open Quantum Materials Database"}, "values": {"sites": {"Ir": {"isomer_shift_mm_per_s": -0.52, "quadrupole_splitting_mm_per_s": 1.18, "Vzz_1e21_V_per_m2": 7.65, "asymmetry": 0, "Vzz_axis": "along c"}}}, "ground_state": {"method": "r²SCAN", "program": "dft", "energy_above_hull_meV_per_atom": 37, "magnetic_order": "none"}, "notes_on_the_results": {"notes": ["The parameters are for atoms at rest. Velocities are for the γ ray of 73 keV. The splitting has the sign of eQVzz, for the ground level's tabulated quadrupole moment Q of +751 mb (Stone, IAEA, INDC(NDS)-0833, 2021).", "By Löwdin's projections in the DFT code, Ir's d orbitals hold 8.10 electrons, and dxy + dx²−y² − (dxz + dyz)/2 − dz² is −0.18, with z along the axis of Vzz. These counts move charge from anions to cations, so they compare only between sites with like neighbours, and to about 0.03 electron. A positive imbalance makes Vzz more positive, but uneven p orbitals, which aren't counted, often outweigh it.", "The isomer shift is against Ir metal, from the density at the nucleus by a straight line that is fitted to the measured shifts of 7 sites. So few sites make the known error itself unsure, and five of them are complex ions, which we calculated in salts of our own choice."]}, "run_times": {"this_property": ["r²SCAN single point with electric field gradients (10 atoms, 2,250 k-points): 77 s on 4 vCPUs (Intel Xeon).", "r²SCAN single point with electric field gradients on a coarser k-mesh as a check (10 atoms, 1,024 k-points): 48 s on 4 vCPUs (Intel Xeon).", "r²SCAN single point (10 atoms, 486 k-points): 38 s on 4 vCPUs (Intel Xeon).", "Together these used 11 vCPU-minutes."]}}